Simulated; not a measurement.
{"formula": "TiGeTe6", "space_group": "C2/m", "property": "orbital make-up of the electronic states", "method": {"name": "r²SCAN+rVV10, with Löwdin's projections of the states", "program": "our DFT code", "known_error": "In our tests on 61 crystals, our DFT code and VASP agreed within 0.05 eV on a centre and 1 point on a share nine times in ten, but another choice of orbitals often changes a share by 10 to 60% of itself, and typically moves a centre by 0.1 eV, or by 0.3 for an early metal's d and 0.7 for a metal's p."}, "notes": ["Our DFT code projects the states on free atoms' orbitals, made orthogonal by Löwdin's method, and our own script averages over energy, so counts and shares are approximate.", "A shell's centre is the mean energy of the middle 80% of its filled states, over all its element's atoms, and its marks are the means around their 10% and 90% points. Its count includes its share of the bonds, so a formally empty shell has one too.", "Energies are from the valence-band top, and states are counted down to −17 eV. A shell may have gaps between its marks, so its centre is a mean and needn't be a level. Weight in a distant band can pull a mark far out, and the centre too.", "The shares of the highest filled and the lowest empty state are means over any states that are degenerate with them. Those within 0.3 eV can differ, since a flatter band nearby can outweigh that state.", "The rest of the states lies in shells that aren't named, such as most elements' outer s, or in no orbital, as between the atoms. Most metals' empty p shells aren't projected on, so their neighbours' counts and shares take in part of that weight.", "These states are calculated without spin–orbit coupling, which would split Te 5p."], "caution": "The crystal's structure or ground state is in some doubt; see the notes after the results.", "values": {"filled_shells": {"Ti 3d": {"electrons_per_atom": 2.9, "centre_eV": -1.94, "lower_mark_eV": -5.8, "upper_mark_eV": -0.7}, "Ge 4s": {"electrons_per_atom": 1.7, "centre_eV": -8.14, "lower_mark_eV": -12.4, "upper_mark_eV": -2.5}, "Ge 4p": {"electrons_per_atom": 2.4, "centre_eV": null, "lower_mark_eV": null, "upper_mark_eV": -1.5}, "Te 5s": {"electrons_per_atom": 1.9, "centre_eV": -11.21, "lower_mark_eV": -13.1, "upper_mark_eV": -6.8}, "Te 5p": {"electrons_per_atom": 4.1, "centre_eV": -2.89, "lower_mark_eV": -6.1, "upper_mark_eV": -0.9}}, "shares_within_0.3_eV_of_the_valence_band_top_percent": {"Te 5p": 79, "Ti 3d": 7, "Te 5s": 5, "Ge 4s": 3, "Ge 4p": 2, "the rest": 3}, "shares_within_0.3_eV_of_the_conduction_band_bottom_percent": {"Te 5p": 63, "Ti 3d": 22, "Ge 4p": 5, "Te 5s": 3, "Ge 4s": 3, "the rest": 4}, "shares_of_the_highest_filled_state_percent": {"Te 5p": 80, "Ti 3d": 6, "Te 5s": 5, "Ge 4s": 4, "Ge 4p": 2, "the rest": 3}, "shares_of_the_lowest_empty_state_percent": {"Te 5p": 64, "Ti 3d": 16, "Ge 4p": 8, "Ge 4s": 5, "Te 5s": 3, "the rest": 4}}, "structure": {"cell": {"a": 14.289, "b": 3.916, "c": 17.631, "beta": 104.96}, "sites": [["Ti", "4i", 0.2357, 0, 0.2598], ["Ge", "4i", 0.2203, 0, 0.4066], ["Te", "4i", 0.0893, 0, 0.1163], ["Te", "4i", 0.1281, 0, 0.6545], ["Te", "4i", 0.1831, 0, 0.8202], ["Te", "4i", 0.3456, 0, 0.9812], ["Te", "4i", 0.3746, 0, 0.5361], ["Te", "4i", 0.4149, 0, 0.7459]], "relaxed_in": "r²SCAN+rVV10", "starting_structure": "a calculated one from the Materials Project"}, "ground_state": {"method": "r²SCAN+rVV10", "program": "our DFT code", "energy_above_hull_meV_per_atom": 0, "magnetic_order": "none"}, "notes_on_the_results": {"notes": ["Part of Ge 4p lies far down, among the s bands, which pull its lower mark down to −11.0 eV, and can pull its centre too, which comes out at −4.06 eV, so neither is given as a value.", "The remaining notes are on the crystal's structure and ground state.", "In r²SCAN+rVV10, a gap as narrow as this crystal's is often half the real one, or less."]}, "run_times": {"this_property": ["Our DFT code, r²SCAN+rVV10 single point with density of states (16 atoms, 8×8×8 k-mesh, 15×15×15 k-mesh for the density of states): 6.2 min on 16 vCPUs (AMD EPYC)."]}}